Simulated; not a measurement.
{"formula": "Y2CoAuAl4", "space_group": "Amm2", "property": "relaxed structure and formation energy", "method": {"name": "r²SCAN", "program": "our DFT code", "known_error": "On alloys and other crystals with few anions or none in our tests, it missed measured formation enthalpies by 0.05 eV per atom and volumes by 1.5% on average. Its competing phases and elements may have used any of our builds. Put on one zero, their energies agreed within 0.13 meV per atom in nine of ten, but about one magnetic run in fifty ended in another state."}, "notes": ["A learned potential took the relaxation's first steps, and DFT finished it. No distortion of lower symmetry was looked for, except any that an order of spins or orbitals brings, so the crystal may be unstable against one.", "The values with spin–orbit coupling rest on a further run, with no atom moved. All the others leave it out. In our tests on six compounds, our DFT code and VASP differed by 0.01 eV per atom on average in the coupling's effect on the formation energy.", "The hull is built from a list of measured and predicted phases of these elements, in the same method. Most of those were relaxed by a learned potential and then loosely by DFT, which in a few left the potential's cell as it was.", "In our tests the cohesive energies of 22 transition metals missed by 0.4 eV per atom on average, and a compound carries its elements' errors in proportion.", "The states at the Fermi level are averaged over about 0.1 eV.", "A label such as Y1 counts that element's sites, in the structure's order.", "Our list of phases has no other structure of this formula, so none was compared.", "r²SCAN puts the magnetic metals Cr, Fe and Co too low in energy beside many of their compounds, so one that has been made can seem unstable, most of all where that element is among its competing phases. In our tests, the formation energies of CoSb, Co₂P, Zr₂Co, HfCo₂, FeGe, FeSi and Cr₃Si lay about 0.1 to 0.2 eV per atom above measured ones, but those of Pt's alloys with Cr or Fe (CrPt₃, FePt, FePt₃ and Fe₃Pt) lay about as far below."], "structure": {"cell": {"a": 6.981, "b": 4.146, "c": 10.359}, "sites": [["Y", "2a", 0, 0, 0], ["Y", "2b", 0.5, 0, 0.1265], ["Co", "2a", 0, 0, 0.2717], ["Au", "2b", 0.5, 0, 0.8455], ["Al", "4c", 0.1833, 0, 0.7144], ["Al", "4c", 0.2889, 0, 0.4037]], "relaxed_in": "r²SCAN", "before_relaxation": {"source": "a calculated one from the Open Quantum Materials Database", "space_group": "Amm2", "cell": {"a": 7.005, "b": 4.187, "c": 10.366}, "sites": [["Y", "2a", 0, 0, 0], ["Y", "2b", 0.5, 0, 0.1306], ["Co", "2a", 0, 0, 0.2745], ["Au", "2b", 0.5, 0, 0.8483], ["Al", "4c", 0.1845, 0, 0.7123], ["Al", "4c", 0.2897, 0, 0.4111]]}}, "values": {"formation_energy_eV_per_atom": -0.61, "energy_above_hull_meV_per_atom": 74, "cohesive_energy_eV_per_atom": 4.46, "band_gap_eV": 0.0, "states_at_fermi_level_per_eV_per_atom": 0.4, "unenhanced_sommerfeld_coefficient_mJ_per_K2_per_mol_of_atoms": 0.93, "density_g_per_cm3": 6.0, "volume_Å3_per_atom": 18.74, "magnetic_order": "none", "formation_energy_with_spin_orbit_eV_per_atom": -0.626, "band_gap_with_spin_orbit_eV": 0.0, "states_at_fermi_level_with_spin_orbit_per_eV_per_atom": 0.4, "dimensions_of_bonding": 3, "is_polar": true, "nearest_neighbours_Å": {"Co–Al": 2.44, "Au–Al": 2.59, "Y–Co": 2.82, "Y–Au": 2.91}, "neighbours": {"Y1": "3 Co (1 at 2.82 and 2 at 3.14 Å), 10 Al (4 at 3.06, 2 at 3.22 and 4 at 3.30 Å) and 2 Y at 3.73 Å", "Y2": "3 Au (1 at 2.91 and 2 at 3.07 Å), 10 Al (4 at 3.16, 2 at 3.23 and 4 at 3.43 Å) and 2 Y at 3.73 Å", "Co": "6 Al (2 at 2.44 and 4 at 2.51 Å) and 3 Y (1 at 2.82 and 2 at 3.14 Å)", "Au": "6 Al (2 at 2.59 and 4 at 2.61 Å) and 3 Y (1 at 2.91 and 2 at 3.07 Å)", "Al1": "2 Co at 2.51 Å, 3 Al (1 at 2.56 and 2 at 2.95 Å), 1 Au at 2.59 Å and 5 Y (2 at 3.16, 1 at 3.22 and 2 at 3.30 Å)", "Al2": "1 Co at 2.44 Å, 2 Au at 2.61 Å, 3 Al at 2.95 Å and 5 Y (2 at 3.06, 1 at 3.23 and 2 at 3.43 Å) [1 more Al at 3.30 Å]"}, "lowest_mixture_of_other_formulas": [{"formula": "YAl2", "space_group": "Fd-3m", "share_of_atoms": 0.375, "formation_energy_eV_per_atom": -0.581, "structure_is_from": "the Materials Project"}, {"formula": "YAuAl", "space_group": "Pnma", "share_of_atoms": 0.375, "formation_energy_eV_per_atom": -0.885, "structure_is_from": "the Materials Project"}, {"formula": "CoAl", "space_group": "Pm-3m", "share_of_atoms": 0.25, "formation_energy_eV_per_atom": -0.537, "structure_is_from": "the Materials Project"}], "energy_above_that_mixture_meV_per_atom": 74}, "notes_on_the_results": {"notes": ["The formation energy is relative to hcp Y (ferromagnetic in r²SCAN, unlike the real metal; the moments lower that metal by about 40 meV per Y atom), ferromagnetic fcc Co (lower in r²SCAN than its usual form), fcc Au and fcc Al.", "No lower state came from starting with parallel or opposed spins."]}, "run_times": {"relaxation_and_ground_state": ["The learned potential PET-OMat, first guess at the structure, which DFT may not use (8 atoms): 15 s on 4 vCPUs (AMD EPYC).", "Our DFT code, r²SCAN single point, 8 runs (8 atoms): from 11 s (240 k-points, light settings) to 21 s (576 k-points) on 4 vCPUs (AMD EPYC), summing to 2.2 min.", "Our DFT code, r²SCAN single point, 4 runs (16 atoms, spin-polarised, light settings): from 15 s (120 k-points) to 24 s (150 k-points) on 16 vCPUs (AMD EPYC), summing to 78 s.", "Our DFT code, r²SCAN relaxation (8 atoms, 300 k-points, 6 steps): 13 s on 16 vCPUs (AMD EPYC).", "Our DFT code, r²SCAN single point with band energies (8 atoms, 288 k-points, bands at 244 k-points): 11 s on 16 vCPUs (AMD EPYC).", "Our DFT code, r²SCAN single point with density of states (8 atoms, 144 k-points, 1,152-point k-mesh for the density of states): 10 s on 16 vCPUs (AMD EPYC).", "Our DFT code, r²SCAN+SOC single point with density of states (8 atoms, 144 k-points, 1,152-point k-mesh for the density of states): 27 s on 16 vCPUs (AMD EPYC).", "Together these used 47 vCPU-minutes."]}}